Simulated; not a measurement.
{"formula": "Sr2UVS6", "space_group": "P-1", "property": "relaxed structure and formation energy", "method": {"name": "r²SCAN", "program": "dft", "known_error": "On compounds of Pa to Cm in our tests, with or without rVV10, it missed over 50 measured formation enthalpies by 0.07 to 0.08 eV per atom and 147 volumes by 2.2% on average. Its competing phases and elements may have used any of our builds. Put on one zero, their energies agreed within 0.13 meV per atom in nine of ten, but about one magnetic run in fifty ended in another state."}, "notes": ["A learned potential took the relaxation's first steps, and DFT finished it. No distortion of lower symmetry was looked for, except any that an order of spins or orbitals brings, so the crystal may be unstable against one.", "The values with spin–orbit coupling rest on a further run, with no atom moved and the spins started along c. All the others leave it out. With Pa to Cm we haven't tested the coupling's effect on the formation energy against measurement, and it can differ much between functionals and between programs.", "The hull is built from a list of measured and predicted phases of these elements, in the same method. Most of those were relaxed by a learned potential and then loosely by DFT, which in a few left the potential's cell as it was.", "In our tests the cohesive energies of 22 transition metals missed by 0.4 eV per atom on average, and a compound carries its elements' errors in proportion.", "In our tests the cohesive energies of Th to Cm missed by up to 1 eV per atom.", "A label such as S1 counts that element's sites, in the structure's order.", "Our list of phases has no other structure of this formula, so none was compared.", "A partly filled 5f shell has several states in r²SCAN, and a calculation can end in one that is up to 0.1 eV per atom above the lowest, with another gap and another ranking of the magnetic orders. An order of the 5f electrons can distort a crystal far more here than it really does: in our tests it strained a cubic one by 3.5%.", "The moments on uranium are the spins alone, without the orbital moment, which opposes the spin and is usually as large or larger. The real moments on uranium, and their order, may be quite different, or they may vanish.", "Uranium has no stable isotope, so this crystal is radioactive.", "r²SCAN can choose the wrong magnetic order, or give one to a crystal that really has none."], "structure": {"cell": {"a": 6.865, "b": 6.893, "c": 6.897, "alpha": 90.74, "beta": 119.57, "gamma": 118.66}, "sites": [["Sr", "2i", 0.4949, 0.7286, 0.257], ["U", "1a", 0, 0, 0], ["V", "1g", 0, 0.5, 0.5], ["S", "2i", 0.0119, 0.321, 0.8055], ["S", "2i", 0.0749, 0.8327, 0.7217], ["S", "2i", 0.4843, 0.7059, 0.6932]], "relaxed_in": "r²SCAN", "before_relaxation": {"source": "a calculated one from the Alexandria database", "space_group": "R-3", "cell": {"a": 6.996, "c": 16.573}, "sites": [["Sr", "6c", 0, 0, 0.2635], ["U", "3a", 0, 0, 0], ["V", "3b", 0, 0, 0.5], ["S", "18f", 0.0125, 0.4337, 0.2478]]}}, "values": {"formation_energy_eV_per_atom": -1.822, "energy_above_hull_meV_per_atom": 43, "cohesive_energy_eV_per_atom": 4.97, "band_gap_eV": 0.17, "gap_is_direct": false, "least_direct_gap_eV": 0.41, "density_g_per_cm3": 4.63, "volume_Å3_per_atom": 23.54, "magnetic_order": "ferromagnetic", "kind_of_order_is_decided_in_this_method": true, "net_moment_μB_per_formula_unit": 3.0, "formation_energy_with_spin_orbit_eV_per_atom": -1.831, "band_gap_with_spin_orbit_eV": 0.18, "dimensions_of_bonding": 3, "is_polar": false, "nearest_neighbours_Å": {"V–S": 2.42, "U–S": 2.59, "Sr–S": 2.98}, "neighbours": {"Sr": "10 S at 2.98 to 3.85 Å [2 more S at 4.00 to 4.04 Å]", "U": "6 S (4 at 2.59 and 2 at 2.60 Å) [US₆ octahedron]", "V": "6 S (2 at 2.42, 2 at 2.43 and 2 at 2.44 Å) [VS₆ octahedron]", "S1": "1 V at 2.44 Å, 1 U at 2.59 Å and 3 Sr (1 at 3.04, 1 at 3.13 and 1 at 3.78 Å)", "S2": "1 V at 2.42 Å, 1 U at 2.60 Å and 3 Sr (1 at 2.98, 1 at 3.35 and 1 at 3.74 Å)", "S3": "1 V at 2.43 Å, 1 U at 2.59 Å and 4 Sr (2 at 3.05 to 3.08 and 2 at 3.84 to 3.85 Å)"}, "lowest_mixture_of_other_formulas": [{"formula": "Sr2US4", "space_group": "Pbam", "share_of_atoms": 0.7, "formation_energy_eV_per_atom": -2.214, "structure_is_from": "Alexandria"}, {"formula": "V5S8", "space_group": "C2/m", "share_of_atoms": 0.217, "formation_energy_eV_per_atom": -1.2, "structure_is_from": "the Materials Project"}, {"formula": "VS4", "space_group": "C2/c", "share_of_atoms": 0.083, "formation_energy_eV_per_atom": -0.657, "structure_is_from": "the Materials Project"}], "energy_above_that_mixture_meV_per_atom": 43}, "notes_on_the_results": {"notes": ["The crystal's relaxation began in space group R-3 with 10 atoms in the primitive cell, and didn't keep that symmetry.", "Through its 10 S, Sr shares faces with 2 Sr, 2 U and 2 V, edges with 4 Sr, 2 U and 2 V, and corners with 8 Sr. Through its 6 S, U shares faces with 4 Sr, edges with 4 Sr, and corners with 6 V. Through its 6 S, V shares faces with 4 Sr, edges with 4 Sr, and corners with 6 U.", "The formation energy is relative to fcc Sr (ferromagnetic in r²SCAN, unlike the real metal; the moments lower that metal by about 8 meV per Sr atom), α-U, bcc V and orthorhombic S₈.", "The band gap is indirect, from the zone-boundary point k = (0.5, 0, 0) to a point near k = (0.33, −0.33, 0). Both edges of the gap belong to the majority spin. The least direct gap within one spin lies at a point near k = (0.35, −0.67, 0.1). r²SCAN puts the filled 5f levels of uranium too high and the empty ones too low, so the real gap may be much wider than r²SCAN's. Here k is in the reciprocal axes of the conventional cell.", "Spin–orbit coupling changes the gap by at most a third, and on average narrows the direct gaps by under a third of the least one, so the bands are taken not to be inverted by it."]}, "run_times": {"relaxation_and_ground_state": ["The learned potential PET-OMat, first guess at the structure, which DFT may not use (10 atoms): 7 s on 4 vCPUs (Intel Xeon).", "r²SCAN single point, 8 runs (10 atoms): from 12 s (80 k-points, light settings) to 38 s (162 k-points, spin-polarised) on 4 vCPUs (Intel Xeon), summing to 3.0 min.", "r²SCAN single point, 20 runs (spin-polarised): from 11 s (20 atoms, 49 k-points, light settings) to 3.1 min (40 atoms, 64 k-points) on 16 vCPUs, summing to 14 min.", "r²SCAN relaxation, 4 runs (spin-polarised): from 68 s (10 atoms, 98 k-points, 7 steps) to 15 min (20 atoms, 128 k-points, 7 steps) on 16 vCPUs (Intel Xeon), summing to 26 min.", "r²SCAN single point with band energies, 4 runs (10 atoms, spin-polarised): from 10 s (48 k-points, bands at 18 k-points) to 47 s (210 k-points, bands at 264 k-points) on 16 vCPUs (Intel Xeon), summing to 2.0 min.", "r²SCAN+SOC single point with band energies, 2 runs (10 atoms, 48 k-points): 35 s (bands at 18 k-points) and 42 s (with a search for the band edges over many further k-points) on 16 vCPUs.", "Together these used 12 vCPU-hours."]}}